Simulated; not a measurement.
{"formula": "Fe2PtO6", "space_group": "Pnnm", "property": "Bader charges", "method": {"name": "r²SCAN+U (U = 2.5 eV on Fe), with Bader's analysis of the density", "program": "our DFT code", "known_error": "In our tests on over 100 crystals, our DFT code's and VASP's mean charges of an element differed by 0.01 e in the median, and by about 0.3 e at most, in perchlorates, where our DFT code's match a calculation with all the electrons."}, "notes": ["Sites are numbered by element in the order of the structure's list, and are given only where an element's atoms differ by 0.05 e or more.", "A Bader charge is not an oxidation state: in a salt it's usually smaller, and in an alloy it also counts how the atoms share the space.", "Our own script averages the atoms' charges, and gives any maximum of the density on a bond between two like atoms of a non-metal or metalloid to those atoms.", "Electrons between the atoms, as in an electride, count as an atom's unless the density has a maximum there.", "The values leave out spin–orbit coupling.", "The remaining notes are on the crystal's structure and ground state.", "r²SCAN+U can choose the wrong magnetic order, or give one to a crystal that really has none."], "caution": "The crystal's structure or ground state is in some doubt; see the notes after the results.", "structure": {"cell": {"a": 4.49, "b": 5.178, "c": 8.356}, "sites": [["Fe", "4e", 0, 0, 0.1894], ["Pt", "2c", 0, 0.5, 0], ["O", "4g", 0.2014, 0.1634, 0], ["O", "8h", 0.2432, 0.6695, 0.166]], "relaxed_in": "r²SCAN+U (U = 2.5 eV on Fe)", "starting_structure": "a calculated one from the Alexandria database"}, "values": {"mean_charges_e": {"Fe": 1.96, "Pt": 1.83, "O": -0.96}, "charges_of_unlike_sites_e": {"O1": -0.87, "O2": -1.0}, "mean_basin_volumes_Å3": {"Fe": 7.3, "Pt": 11.8, "O": 11.8}}, "ground_state": {"method": "r²SCAN+U", "program": "our DFT code", "energy_above_hull_meV_per_atom": 120, "magnetic_order": "antiferromagnetic"}, "notes_on_the_results": {"notes": ["The remaining notes are on the crystal's structure and ground state.", "The crystal comes out as a metal with its U, which suits insulators: a U favours moments, and an order of charges or orbitals that would open a gap can be missed."]}, "run_times": {"this_property": ["Our DFT code, r²SCAN+U single point with Bader charges (18 atoms, 448 k-points, spin-polarised): 75 s on 16 vCPUs (AMD EPYC)."]}}